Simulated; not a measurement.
{"formula": "YAg2Al2", "space_group": "I4/mmm", "property": "relaxed structure and formation energy", "method": {"name": "r²SCAN", "program": "dft", "known_error": "On alloys and other crystals with few anions or none in our tests, it missed measured formation enthalpies by 0.05 eV per atom and volumes by 1.5% on average. Its competing phases and elements may have used any of our builds. Put on one zero, their energies agreed within 0.13 meV per atom in nine of ten, but about one magnetic run in fifty ended in another state."}, "notes": ["A learned potential took the relaxation's first steps, and DFT finished it. No distortion of lower symmetry was looked for, except any that an order of spins or orbitals brings, so the crystal may be unstable against one.", "The hull is built from a list of measured and predicted phases of these elements, in the same method. Most of those were relaxed by a learned potential and then loosely by DFT, which in a few left the potential's cell as it was.", "In our tests the cohesive energies of 22 transition metals missed by 0.4 eV per atom on average, and a compound carries its elements' errors in proportion.", "The states at the Fermi level are averaged over about 0.1 eV.", "The formation energy is relative to hcp Y (ferromagnetic in r²SCAN, unlike the real metal; the moments lower that metal by about 40 meV per Y atom), fcc Ag and fcc Al.", "Our list of phases has no other structure of this formula, so none was compared."], "structure": {"cell": {"a": 4.181, "c": 11.433}, "sites": [["Y", "2a", 0, 0, 0], ["Ag", "4e", 0, 0, 0.3838], ["Al", "4d", 0, 0.5, 0.25]], "relaxed_in": "r²SCAN", "before_relaxation": {"source": "a calculated one from the Open Quantum Materials Database", "space_group": "I4/mmm", "cell": {"a": 4.176, "c": 11.518}, "sites": [["Y", "2a", 0, 0, 0], ["Ag", "4e", 0, 0, 0.3844], ["Al", "4d", 0, 0.5, 0.25]]}}, "values": {"formation_energy_eV_per_atom": -0.312, "energy_above_hull_meV_per_atom": 85, "cohesive_energy_eV_per_atom": 3.72, "band_gap_eV": 0.0, "states_at_fermi_level_per_eV_per_atom": 0.44, "unenhanced_sommerfeld_coefficient_mJ_per_K2_per_mol_of_atoms": 1.04, "density_g_per_cm3": 5.96, "volume_Å3_per_atom": 19.98, "magnetic_order": "none", "dimensions_of_bonding": 3, "is_polar": false, "nearest_neighbours_Å": {"Ag–Al": 2.59, "Y–Ag": 3.24}, "neighbours": {"Y": "8 Ag at 3.24 Å and 8 Al at 3.54 Å", "Ag": "4 Al at 2.59 Å, 1 Ag at 2.66 Å and 4 Y at 3.24 Å", "Al": "4 Ag at 2.59 Å, 4 Al at 2.96 Å and 4 Y at 3.54 Å [distorted cuboctahedron]"}, "lowest_mixture_of_other_formulas": [{"formula": "Y2Ag5Al5", "space_group": "Pmmm", "share_of_atoms": 0.457, "formation_energy_eV_per_atom": -0.354, "structure_is_from": "OQMD"}, {"formula": "Y2Ag4Al3", "space_group": "C2/m", "share_of_atoms": 0.429, "formation_energy_eV_per_atom": -0.415, "structure_is_from": "our own calculations"}, {"formula": "Y3Ag2Al7", "space_group": "R-3m", "share_of_atoms": 0.114, "formation_energy_eV_per_atom": -0.5, "structure_is_by_analogy": true}], "energy_above_that_mixture_meV_per_atom": 85}, "notes_on_the_results": {"notes": ["No lower state came from starting with parallel or opposed spins."]}, "run_times": {"relaxation_and_ground_state": ["The learned potential PET-MAD, first guess at the structure, which DFT may not use (5 atoms): 8 s on 4 vCPUs (AMD EPYC).", "r²SCAN single point, 10 runs: from 6 s (5 atoms, 400 k-points, light settings) to 41 s (10 atoms, 200 k-points, spin-polarised, light settings) on 4 vCPUs (Intel Xeon), summing to 2.7 min.", "r²SCAN single point (10 atoms, 288 k-points, spin-polarised, light settings): 10 s on 16 vCPUs (Intel Xeon).", "r²SCAN relaxation, 2 runs (5 atoms): 20 s (864 k-points, 6 steps) and 30 s (400 k-points, 7 steps) on 4 vCPUs (Intel Xeon).", "r²SCAN single point with band energies (5 atoms, 512 k-points, bands at 187 k-points): 15 s on 4 vCPUs (Intel Xeon).", "Together these used 18 vCPU-minutes."]}}